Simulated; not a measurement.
{"material": "amorphous SiO₂/largely crystalline HfO₂ with an oxide layer of 75% Ho and 25% Ti", "family": "dipole layers between amorphous silica and largely crystalline hafnia", "design": {"dopant": "Ti", "codopant": "Ho", "share": 75}, "added_cations_1e14_per_cm2": {"Ho": 5.44, "Ti": 1.81}, "method": "Learned potentials made this structure. NEP89 quenched the two films, and PET-MAD relaxed them, and then, with every mass set to 25 u, melted the middle of the stack at 5000 K, held it at 3200 K for 4.5 ps, cooled it to 1400 K in 9 ps and then to 100 K, and relaxed it. r²SCAN in our DFT code at 500 eV (PAW, Γ point, dipole correction) then relaxed it for up to 12 steps, towards 0.12 eV/Å. Atoms tagged 0 stayed where the potentials put them, and those tagged 2 moved as one body. The undoped stacks' and crystalline oxides' values were calculated beforehand in our DFT code, with the same PAW files. A threshold shift is the vacuum step of a blank, which is the same stack with a layer of HfO₂, less this stack's. The learned potential is poor for open 4f shells, so it melted Y in place of Ho, and only the DFT relaxation tells the two apart. There Ho is trivalent, with its 4f electrons held in the core, so their levels are left out of the gap.", "check_against_measurements": "This method missed its check: for six elements, differences between mean shifts were 0.32 V off, where 0.25 was allowed and predicting no change gives 0.44. That supports a large change's direction, and not its size. The other quantities are unchecked. No measured shift was compared for Ho. Measured with Ti alone, in other stacks: about +0.25 V for 1 nm of its oxide (Maeng et al., Applied Physics Letters 96, 082905, 2010).", "limits": "There is no silicon channel, gate metal or fixed charge, and the layer was put at the interface by hand. The potentials have no explicit long-range electrostatics. PET-MAD's energies favour large dipoles more than r²SCAN's do, so it probably exaggerates differences between layers. The slab's free faces can set its gap. The melt's height is fixed by an assumed volume for each oxide, which the added thickness mostly repeats.", "note": "This is one small glass. Its step scatters from glass to glass by 0.6 to 1.2 V, depending on the layer, so only the mean of many is a prediction. A state's shares are as our DFT code divides it among the atoms, and another division would give other shares.", "caution": "Some of these results are doubtful; see the notes after them.", "zero_of_the_shifts": "The blank only adds HfO₂ to HfO₂, which should shift nothing, yet its vacuum step lies 0.26 ± 0.05 V from that of the stack with no layer, for an unknown cause. So the zero of these shifts is unsure by about that much, and those from the blank were mostly more negative than the measured ones. This layer's mean shift is negative from the blank and positive from the stack with no layer, so the calculation doesn't show which way it moves a threshold.", "threshold_shift_of_all_cells_V": {"mean": -0.199, "standard_error": 0.074, "cells": 127, "mean_from_the_stack_with_no_layer": 0.061}, "r2SCAN": {"vacuum_step_hafnia_less_silica_eV": -1.78, "slab_gap_eV": 3.586, "highest_filled_state_shares": {"O": 0.95, "Si": 0.03, "Hf": 0.0, "Ho": 0.02, "Ti": 0.0}, "lowest_empty_state_shares": {"O": 0.21, "Si": 0.01, "Hf": 0.05, "Ho": 0.01, "Ti": 0.73}, "threshold_shift_V": 0.83, "largest_force_left_eV_per_angstrom": 0.212, "dopants": {"Ho": {"effective_coordination_number": 5.39, "oxygen_bond_angstrom": 2.265, "share_of_its_oxygens_on_Si": 0.58, "share_of_its_oxygens_on_Hf": 0.42}, "Ti": {"effective_coordination_number": 4.44, "oxygen_bond_angstrom": 1.898, "share_of_its_oxygens_on_Si": 0.1, "share_of_its_oxygens_on_Hf": 0.8}}, "Si_O_Si_bridges": 41, "oxygens_on_one_Si": 14, "O_O_bonds": 0}, "structure_from_the_learned_potentials": {"cell_angstrom": [10.5, 10.5, 29.0], "elements": "O O O O Si O O Si O O O Si O O Si O O Si O O O O O O O O O O Si O Si O Si O O Si O Si O O O O Si O Si O O Si O O Si Si Si O O Si O O O O O Si Si O Si Si O Si Si Si O O O O O O O O O O Hf Hf Hf Hf Hf O Hf O O Hf Hf O O O O O O O O Hf O O O Hf Hf O Hf O O Hf Hf O Hf O O Hf O O O O O O Hf O O Hf Hf Hf O O Hf Hf Hf O Hf O O O O O O O O O O O O O Ho Ho Ti Ho O Ho O O O O O Ho O Ho O O Ti", "tags": "010000101011000010001100101101100111011101101010101010001111111000110110212121212221211122121222221122121221111222212111122112112111222211111221111111111111111111111", "positions_angstrom": [[1.927, 1.31, 7.601], [10.04, 8.518, 10.149], [3.949, 4.829, 5.83], [0.362, 1.265, 5.48], [1.901, 1.433, 5.968], [4.692, 8.739, 5.346], [5.455, 4.242, 15.253], [2.369, 4.428, 5.96], [1.147, 1.846, 12.332], [0.579, 6.617, 7.404], [0.502, 6.686, 11.721], [5.405, 4.642, 13.635], [9.398, 4.539, 7.181], [5.057, 4.369, 8.031], [8.849, 8.543, 6.026], [2.846, 0.21, 5.454], [1.14, 9.02, 12.449], [0.757, 1.27, 8.718], [10.086, 7.746, 5.305], [2.122, 8.178, 5.825], [9.077, 8.356, 12.638], [0.259, 4.098, 11.732], [7.41, 8.107, 5.393], [7.438, 3.297, 8.406], [5.254, 2.957, 10.212], [5.612, 6.641, 6.64], [4.895, 7.969, 9.56], [3.893, 8.397, 11.913], [5.364, 5.053, 6.6], [2.702, 3.277, 10.766], [4.154, 2.882, 11.424], [6.166, 9.104, 7.464], [8.04, 3.655, 6.929], [4.297, 3.981, 12.639], [10.464, 5.305, 9.48], [8.729, 8.554, 9.188], [9.86, 1.13, 7.913], [0.58, 2.184, 13.874], [7.233, 1.243, 11.327], [0.467, 2.612, 9.636], [2.357, 2.89, 5.407], [7.944, 9.946, 9.481], [7.36, 6.218, 10.69], [6.804, 4.389, 6.119], [1.16, 2.944, 11.058], [1.598, 4.3, 7.416], [1.836, 6.037, 15.652], [5.981, 8.136, 6.156], [7.748, 7.358, 9.659], [1.528, 5.65, 5.205], [6.758, 0.027, 10.437], [9.491, 1.085, 6.326], [6.078, 3.833, 9.159], [8.904, 10.156, 5.874], [3.611, 9.394, 7.652], [0.962, 7.053, 5.887], [6.81, 4.039, 13.127], [1.36, 0.278, 9.844], [8.645, 5.624, 11.431], [6.23, 6.907, 11.696], [6.529, 5.114, 9.971], [10.418, 8.234, 11.756], [5.246, 8.121, 11.13], [8.875, 8.168, 7.6], [4.966, 9.235, 8.543], [0.256, 5.11, 7.919], [4.954, 6.228, 13.878], [10.22, 5.454, 11.066], [3.306, 9.262, 6.053], [1.623, 4.371, 15.688], [5.385, 0.022, 9.476], [8.444, 2.309, 6.106], [2.483, 6.538, 23.733], [2.95, 3.517, 16.005], [2.479, 1.288, 23.735], [9.172, 5.701, 17.627], [5.981, 8.978, 23.791], [9.576, 5.501, 20.139], [4.228, 1.328, 21.781], [4.896, 9.748, 17.603], [9.482, 5.166, 22.261], [4.231, 2.581, 23.365], [0.732, 7.83, 23.363], [4.702, 3.191, 16.812], [7.73, 7.831, 23.363], [7.646, 9.431, 17.207], [0.05, 7.428, 19.894], [9.556, 10.4, 20.099], [7.73, 1.33, 21.78], [0.731, 2.58, 23.364], [0.713, 0.502, 18.797], [2.482, 8.978, 23.795], [0.595, 4.039, 16.881], [0.733, 4.052, 21.975], [0.727, 1.329, 21.779], [2.482, 3.729, 23.793], [9.48, 6.535, 23.733], [7.728, 6.58, 21.778], [1.239, 2.502, 19.26], [1.312, 7.648, 16.948], [5.979, 6.537, 23.733], [9.481, 3.726, 23.786], [1.087, 6.317, 18.596], [2.484, 10.416, 22.266], [8.422, 7.424, 17.021], [5.981, 1.288, 23.735], [5.981, 5.167, 22.262], [5.964, 5.169, 20.122], [2.641, 4.629, 20.105], [7.664, 5.039, 18.896], [3.055, 2.485, 20.146], [7.731, 9.303, 21.975], [5.981, 10.417, 22.265], [9.482, 8.975, 23.786], [5.982, 3.728, 23.79], [7.801, 9.836, 19.299], [4.229, 6.578, 21.776], [5.295, 8.613, 15.083], [3.695, 7.671, 19.168], [4.249, 2.522, 18.731], [2.585, 8.776, 15.991], [4.231, 4.051, 21.976], [4.231, 7.829, 23.363], [8.811, 8.003, 19.143], [2.636, 0.308, 20.063], [7.732, 2.581, 23.364], [6.057, 10.264, 16.037], [4.192, 5.799, 19.441], [4.231, 9.301, 21.976], [0.976, 8.846, 18.723], [0.279, 4.323, 18.754], [4.168, 9.545, 19.327], [9.483, 10.416, 22.263], [0.735, 9.303, 21.977], [2.482, 5.166, 22.263], [7.731, 4.053, 21.974], [5.963, 9.762, 20.175], [6.739, 3.678, 17.688], [7.123, 1.132, 18.733], [6.729, 6.614, 17.926], [9.002, 3.369, 18.84], [9.481, 1.284, 23.736], [0.73, 6.577, 21.779], [9.683, 1.009, 17.527], [9.484, 1.862, 13.935], [4.534, 1.228, 15.89], [7.441, 1.554, 16.006], [4.325, 5.185, 17.602], [5.497, 6.435, 16.084], [9.393, 0.142, 15.528], [2.784, 0.277, 15.627], [7.39, 1.971, 13.315], [1.112, 1.043, 14.928], [2.551, 10.456, 11.641], [2.01, 0.454, 17.328], [7.428, 10.202, 14.373], [7.526, 6.988, 15.33], [10.13, 8.372, 16.23], [3.132, 10.174, 13.952], [7.184, 8.189, 13.527], [6.296, 9.331, 11.517], [3.262, 8.013, 13.959], [4.159, 1.397, 11.977], [1.002, 3.684, 14.329], [8.003, 2.188, 17.685]]}, "structure_after_r2SCAN": {"cell_angstrom": [10.5, 10.5, 29.0], "elements": "O O O O Si O O Si O O O Si O O Si O O Si O O O O O O O O O O Si O Si O Si O O Si O Si O O O O Si O Si O O Si O O Si Si Si O O Si O O O O O Si Si O Si Si O Si Si Si O O O O O O O O O O Hf Hf Hf Hf Hf O Hf O O Hf Hf O O O O O O O O Hf O O O Hf Hf O Hf O O Hf Hf O Hf O O Hf O O O O O O Hf O O Hf Hf Hf O O Hf Hf Hf O Hf O O O O O O O O O O O O O Ho Ho Ti Ho O Ho O O O O O Ho O Ho O O Ti", "tags": "010000101011000010001100101101100111011101101010101010001111111000110110212121212221211122121222221122121221111222212111122112112111222211111221111111111111111111111", "positions_angstrom": [[1.927, 1.31, 7.601], [9.966, 8.437, 10.192], [3.949, 4.829, 5.83], [0.362, 1.265, 5.48], [1.901, 1.433, 5.968], [4.692, 8.739, 5.346], [4.86, 4.21, 15.096], [2.369, 4.428, 5.96], [0.946, 1.7, 12.332], [0.579, 6.617, 7.404], [0.446, 6.656, 11.802], [5.004, 4.588, 13.491], [9.398, 4.539, 7.181], [5.057, 4.369, 8.031], [8.849, 8.543, 6.026], [2.846, 0.21, 5.454], [1.182, 8.974, 12.348], [0.757, 1.27, 8.718], [10.086, 7.746, 5.305], [2.122, 8.178, 5.825], [9.083, 8.39, 12.748], [0.415, 4.1, 11.69], [7.41, 8.107, 5.393], [7.438, 3.297, 8.406], [5.186, 2.811, 10.093], [5.612, 6.641, 6.64], [4.938, 7.915, 9.49], [3.846, 8.491, 11.747], [5.364, 5.053, 6.6], [2.644, 2.689, 10.683], [4.148, 2.69, 11.344], [6.166, 9.104, 7.464], [8.04, 3.655, 6.929], [4.006, 3.943, 12.379], [10.464, 5.326, 9.482], [8.686, 8.467, 9.189], [9.86, 1.13, 7.913], [0.253, 1.97, 13.827], [7.224, 1.226, 11.26], [0.359, 2.589, 9.626], [2.357, 2.89, 5.407], [7.907, 9.859, 9.469], [7.329, 6.117, 10.698], [6.804, 4.389, 6.119], [1.076, 2.785, 11.052], [1.598, 4.3, 7.416], [1.21, 5.832, 15.685], [5.981, 8.136, 6.156], [7.733, 7.219, 9.621], [1.528, 5.65, 5.205], [6.752, -0.015, 10.421], [9.491, 1.085, 6.326], [6.054, 3.766, 9.144], [8.904, 10.156, 5.874], [3.611, 9.394, 7.652], [0.962, 7.053, 5.887], [6.446, 3.965, 13.112], [1.309, 0.25, 9.836], [8.641, 5.544, 11.438], [6.178, 6.86, 11.67], [6.47, 4.964, 10.098], [10.371, 8.211, 11.786], [5.223, 8.098, 11.063], [8.875, 8.168, 7.6], [4.966, 9.235, 8.543], [0.256, 5.11, 7.919], [4.46, 6.15, 13.653], [10.236, 5.415, 11.072], [3.306, 9.262, 6.053], [1.021, 4.191, 15.655], [5.351, 0.001, 9.498], [8.444, 2.309, 6.106], [1.679, 6.362, 23.452], [2.341, 3.353, 16.029], [1.675, 1.113, 23.454], [8.512, 5.454, 17.45], [5.177, 8.802, 23.51], [8.793, 5.332, 19.915], [3.424, 1.152, 21.5], [4.309, 9.506, 17.116], [8.678, 4.991, 21.98], [3.427, 2.406, 23.084], [-0.072, 7.654, 23.082], [4.16, 3.093, 16.654], [6.926, 7.655, 23.082], [7.098, 9.23, 16.948], [-0.699, 7.291, 19.679], [8.761, 10.28, 19.813], [6.926, 1.155, 21.499], [-0.073, 2.404, 23.083], [0.025, 0.333, 18.686], [1.678, 8.803, 23.514], [-0.108, 3.794, 16.726], [-0.071, 3.876, 21.694], [-0.077, 1.154, 21.498], [1.678, 3.554, 23.512], [8.676, 6.359, 23.452], [6.924, 6.405, 21.497], [0.59, 2.328, 19.017], [0.894, 7.519, 16.836], [5.175, 6.362, 23.452], [8.677, 3.55, 23.505], [0.352, 6.174, 18.424], [1.68, 10.241, 21.985], [7.919, 7.218, 16.824], [5.177, 1.113, 23.454], [5.177, 4.991, 21.981], [5.159, 5.064, 19.852], [1.912, 4.5, 19.806], [6.959, 4.892, 18.712], [2.406, 2.343, 19.9], [6.927, 9.128, 21.694], [5.177, 10.242, 21.984], [8.678, 8.799, 23.505], [5.178, 3.553, 23.509], [6.989, 9.641, 19.039], [3.425, 6.403, 21.495], [5.003, 8.521, 14.735], [2.809, 7.616, 18.594], [3.637, 2.283, 18.526], [2.132, 8.528, 15.649], [3.427, 3.876, 21.695], [3.427, 7.653, 23.082], [8.066, 7.842, 18.948], [1.867, 0.19, 19.894], [6.928, 2.406, 23.083], [5.652, 10.181, 15.766], [3.41, 5.769, 19.168], [3.427, 9.126, 21.695], [0.242, 8.712, 18.606], [-0.417, 4.158, 18.582], [3.276, 9.544, 18.709], [8.679, 10.241, 21.982], [-0.069, 9.127, 21.696], [1.678, 4.991, 21.982], [6.927, 3.878, 21.693], [5.084, 9.714, 19.794], [6.133, 3.5, 17.489], [6.474, 0.894, 18.233], [6.151, 6.485, 17.691], [8.337, 3.157, 18.69], [8.678, 1.109, 23.455], [-0.074, 6.402, 21.498], [9.209, 0.861, 17.258], [9.175, 1.61, 13.792], [4.107, 1.171, 15.776], [7.003, 1.523, 15.672], [3.758, 5.128, 17.396], [4.959, 6.424, 15.859], [9.036, -0.087, 15.329], [2.464, 0.04, 15.543], [7.062, 1.897, 13.266], [0.782, 0.835, 14.904], [2.548, 10.522, 11.588], [1.724, -0.02, 17.406], [7.141, 10.087, 14.215], [7.045, 6.769, 15.137], [9.666, 8.196, 16.114], [2.937, 10.159, 13.878], [7.06, 8.099, 13.435], [6.312, 9.264, 11.474], [2.949, 7.958, 13.638], [4.362, 1.294, 12.094], [0.541, 3.5, 14.248], [7.461, 2.058, 17.397]]}, "notes_on_the_results": {"known_limit": "Where our DFT code holds a lanthanide's 4f shell in the core, it uses pslibrary's PAW files with an added f projector. That projector was set by agreement with VASP, so a repeat in VASP isn't wholly independent. "}, "run_times": ["melt and quench of 2 cells with the learned potential PET-MAD, 64 runs (165 atoms): 2,099 to 6,058 s each on 4 vCPUs (AMD EPYC, Intel Xeon).", "r²SCAN relaxation in our DFT code, 128 runs (165 atoms): 140 to 911 s each on 16 vCPUs (AMD EPYC, Intel Xeon).", "HSE06 single point in our DFT code, 4 runs (165 atoms): 481 to 736 s each on 16 vCPUs (AMD EPYC)."]}